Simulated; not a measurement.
{"formula": "Y3IrPtAgIn3", "space_group": "P-6", "property": "electric field gradients and quadrupole couplings", "method": {"name": "r²SCAN", "program": "dft", "known_error": "These runs use's own PAW data, which differ from the ground state's."}, "notes": ["The gradients are for atoms at rest. Vzz is the tensor's principal value of largest size. A coupling is the size of eQVzz/h, for the isotope's tabulated quadrupole moment Q (Stone, IAEA, INDC(NDS)-0833, 2021).", "Spin–orbit coupling is left out, which can move the gradients at and beside Ir, Pt and In. In our tests it moved some heavy elements' by next to nothing, and Bi's in Bi₂Se₃ by over half.", "We haven't compared a gradient at Pt with measurement, so the known error doesn't cover it."], "caution": "Some of these results are doubtful; see the notes after them.", "values": {"sites": {"Y": {"Vzz_1e21_V_per_m2": 6.1, "asymmetry": 0.39}, "Ir": {"Vzz_1e21_V_per_m2": 41.6, "asymmetry": 0.0, "Vzz_axis": "along c", "isotope": "191Ir", "quadrupole_coupling_size_MHz": 822, "highest_NQR_line_MHz": 411}, "Pt": {"Vzz_1e21_V_per_m2": 39.3, "asymmetry": 0.0}, "Ag": {"Vzz_1e21_V_per_m2": 4.61, "asymmetry": 0.0}, "In": {"Vzz_1e21_V_per_m2": -9.69, "asymmetry": 0.46, "isotope": "115In", "quadrupole_coupling_size_MHz": 181, "highest_NQR_line_MHz": 29.6}}}, "structure": {"cell": {"a": 7.739, "c": 3.801}, "sites": [["Y", "3j", 0.0733, 0.3238, 0], ["Ir", "1b", 0, 0, 0.5], ["Pt", "1d", "1/3", "2/3", 0.5], ["Ag", "1e", "2/3", "1/3", 0], ["In", "3k", 0.3987, 0.3331, 0.5]], "relaxed_in": "r²SCAN", "starting_structure": "a calculated one from the Open Quantum Materials Database"}, "ground_state": {"method": "r²SCAN", "program": "dft", "energy_above_hull_meV_per_atom": 0, "magnetic_order": "none"}, "notes_on_the_results": {"notes": ["By Löwdin's projections in the DFT code, Ir's d orbitals hold 8.17 electrons, and dxy + dx²−y² − (dxz + dyz)/2 − dz² is −0.02, with z along the axis of Vzz. These counts move charge from anions to cations, so they compare only between sites with like neighbours, and to about 0.03 electron. A positive imbalance makes Vzz more positive, but uneven p orbitals, which aren't counted, often outweigh it.", "The gradient at Pt is what is left of large parts that cancel.", "The gradient at Ir is less sure than the known error says.", "At Y, Pt, Ag and In, a coarser mesh of k-points may change the gradient by up to a quarter, or by 0.04 × 10²¹ V/m² where it is small."]}, "run_times": {"this_property": ["r²SCAN single point with electric field gradients (9 atoms, 2,376 k-points): 64 s on 4 vCPUs (AMD EPYC).", "r²SCAN single point with electric field gradients on a coarser k-mesh as a check (9 atoms, 1,275 k-points): 97 s on 4 vCPUs (Intel Xeon).", "r²SCAN single point (9 atoms, 637 k-points): 37 s on 4 vCPUs (AMD EPYC).", "Together these used 13 vCPU-minutes."]}}